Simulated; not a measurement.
{"material": "amorphous Sr₀.₉Al₀.₁O₁.₀₅ on GaN", "family": "amorphous insulators on GaN and silicon carbide", "design": {"channel": "GaN", "host": "Sr", "guest": "Al", "share": 0.1, "nitrogen": 0}, "what": "band alignment of amorphous Sr₀.₉Al₀.₁O₁.₀₅ on GaN(0001)", "method": "The line-up is the mean of 10 stacks in r²SCAN, and the insulator's edges are the median of 6 vibrating cells in dielectric-dependent PBE0. All were quenched with the learned potential PET-MAD. The channel's edges are HSE06's, with spin–orbit coupling. The code is our DFT code, but for the channel's lattice and spin–orbit shift and the permittivity, which are VASP's. The interfaces are abrupt, with no interlayer. A stack has a gap if r²SCAN gives it over 0.3 eV at its one k-point. The others are averaged in, and the barriers are unsound if they are the majority. VASP is version 6.6.1, in our patched build r9 for the channel, and our patched build r10 for the permittivity. Stacks and cells of the glass are tested by their structures, with limits of our own, and those that fail are left out of the means. A stack fails if no chain of bonds leads through its insulator, if it holds a molecule of N₂, or if it partly crystallised. A cell of the glass fails for either of the last two reasons, and also counts as partly crystallised if neighbouring cations' bond-order vectors q₆ overlap by over 0.5 on average. One with a bond between two anions is also run in r²SCAN on 2×2×2 k-points, and fails unless it has a gap of at least 0.5 eV there. Any that fail several tests are counted under only one. The method's own check against measurements was made without these tests. PET-MAD gives forces in two ways, as the gradient of its energy and by a quicker direct prediction, which needn't agree with it. The glass alone was quenched with the gradient. The stacks, and the glasses in the method's own check against measurements, were quenched with the direct forces. On average, the middles of the stacks' films are 88% as dense as the glass. The optical permittivity is from r²SCAN in VASP.", "check_against_measurements": {"summary": "Barriers for holes were compared with 18 photoemission values from three groups, mostly of simple oxides on GaN. A change of insulator within one group's values was 0.63 eV off, against 1.03 eV for predicting no change, but among the metal oxides alone it was hardly better than predicting no change. Barriers for electrons failed the same check (1.6 eV off, no better than no change), and oxynitrides, the interface's own dipole and the other properties are unchecked.", "properties": {"barrier for holes": {"bar": "missed, with an error in a change of 0.63 eV, where 0.5 was allowed and predicting no change gives 1.03", "least_change_taken_as_resolved": "0.65 eV"}}, "failed": {"barrier for electrons": "an error in a change of 1.63 eV, against a bar of 0.50 and 1.60 for predicting no change"}}, "known_limit": "Against 12 measured cases on GaN and SiC, ten of this method's conduction edges were within about 0.8 eV, as often high as low. MgO's was about 3 eV too low, and that of an oxide of Al and Ti 1.5 eV too high. So a change in the barrier for electrons between insulators was no better than predicting none.", "caveats": ["By our own rule, a cell is partly crystallised if its cations' strongest Bragg peak is over half a perfect crystal's. Glassy ones have 0.15 to 0.4 of it, and some lie between.", "The hybrid's gaps of these glasses can miss those of real films by about 2 eV either way. Silica's is 9.9 eV against a measured 8.9 (Afanas'ev and Stesmans, 2000), and MgO's barriers on GaN are 2.3 eV for holes and 0.1 for electrons, against a measured 1.2 and 2.8 (Supardan and colleagues, 2019)."], "percent_of_stacks_with_a_gap": 100.0, "channel_gap_ev": 3.154, "values": {"electron_barrier_ev": 1.506, "hole_barrier_ev": 0.024, "insulator_gap_ev": 4.684, "density_g_cm3": 4.289, "optical_permittivity": 3.281}, "standard_errors_of_sampling": {"electron_barrier_ev": 0.135, "hole_barrier_ev": 0.124, "insulator_gap_ev": 0.06, "density_g_cm3": 0.029, "optical_permittivity": 0.012}, "tests_of_the_structures": {"stacks": {"calculated": 10, "passed": 10}, "cells_of_the_glass": {"calculated": 6, "passed": 6}}, "definitions": "The barrier for holes is the channel's valence edge less the insulator's, and that for electrons is the insulator's conduction edge less the channel's. By our own rule, the glass's valence edge passes over one filled level for every 20 anions, which in oxides usually puts it 0.2 to 0.7 eV under the highest, and with nitrogen can put it further. Its conduction edge passes over up to as many empty levels that are spread over fewer than ten atoms.", "run_times": ["r²SCAN and HSE06 on the channel's crystal in our DFT code (4 atoms): 11 s on 16 vCPUs (Intel Xeon).", "melt and quench of the insulator on the channel with PET-MAD, 10 runs (290 atoms): 685 to 2,175 s each on 16 vCPUs (AMD EPYC, Intel Xeon).", "r²SCAN relaxation of the stack in our DFT code, 10 runs (380 atoms): 711 to 2,630 s each on 16 vCPUs (Intel Xeon).", "melt, quench and vibrations of the glass with PET-MAD, on its energy's gradient, 6 runs (113 atoms): 4,187 to 4,256 s each on 4 vCPUs (AMD EPYC).", "r²SCAN relaxation of the glass in our DFT code, 6 runs (113 atoms): 149 to 2,155 s each on 16 vCPUs (AMD EPYC, Intel Xeon).", "levels of the glass in our DFT code, once with HSE06 and twice with dielectric-dependent PBE0, 6 runs (113 atoms): 319 to 690 s each on 16 vCPUs (AMD EPYC, Intel Xeon)."]}